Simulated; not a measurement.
{"formula": "Rb3AgSe4", "space_group": "Immm", "property": "relaxed structure and formation energy", "method": {"name": "r²SCAN+rVV10", "program": "dft"}, "notes": ["A learned potential took the relaxation's first steps, and DFT finished it. No distortion of lower symmetry was looked for, except any that an order of spins or orbitals brings, so the crystal may be unstable against one.", "The hull is built from a list of measured and predicted phases of these elements, in the same method. Most of those were relaxed by a learned potential and then loosely by DFT, which in a few left the potential's cell as it was.", "In our tests the cohesive energies of 22 transition metals missed by 0.4 eV per atom on average, and a compound carries its elements' errors in proportion.", "The states at the Fermi level are averaged over about 0.1 eV.", "A label such as Rb1 counts that element's sites, in the structure's order.", "The formation energy is relative to bcc Rb, fcc Ag and trigonal Se.", "Our list of phases has no other structure of this formula, so none was compared."], "values": {"formation_energy_eV_per_atom": -0.817, "energy_above_hull_meV_per_atom": 87, "cohesive_energy_eV_per_atom": 2.88, "band_gap_eV": 0.0, "states_at_fermi_level_per_eV_per_atom": 0.39, "unenhanced_sommerfeld_coefficient_mJ_per_K2_per_mol_of_atoms": 0.92, "density_g_per_cm3": 4.18, "volume_Å3_per_atom": 33.8, "magnetic_order": "none", "dimensions_of_bonding": 3, "is_polar": false, "nearest_neighbours_Å": {"Se–Se": 2.44, "Ag–Se": 2.7, "Rb–Se": 3.42}, "neighbours": {"Rb1": "8 Se at 3.58 Å", "Rb2": "6 Se (4 at 3.42 and 2 at 3.48 Å)", "Ag": "4 Se at 2.70 Å [AgSe₄ square, angles 77 to 103°]", "Se": "1 Se at 2.44 Å, 1 Ag at 2.70 Å (Se–Se–Ag 129°) and 5 Rb (2 at 3.42, 1 at 3.48 and 2 at 3.58 Å)"}, "shortest_distances_of_other_pairs_Å": {"Rb–Ag": 3.91}, "lowest_mixture_of_other_formulas": [{"formula": "Rb2Se3", "space_group": "Cmc2_1", "share_of_atoms": 0.469, "formation_energy_eV_per_atom": -0.967, "structure_is_from": "the Materials Project"}, {"formula": "Rb2Ag4Se3", "space_group": "C2/m", "share_of_atoms": 0.281, "formation_energy_eV_per_atom": -0.612, "structure_is_by_analogy": true}, {"formula": "Rb2Se2", "space_group": "Pbam", "share_of_atoms": 0.25, "formation_energy_eV_per_atom": -1.117, "structure_is_by_analogy": true}], "energy_above_that_mixture_meV_per_atom": 87}, "structure": {"cell": {"a": 5.243, "b": 5.808, "c": 17.759}, "sites": [["Rb", "2a", 0, 0, 0], ["Rb", "4j", 0.5, 0, 0.3019], ["Ag", "2c", 0.5, 0.5, 0], ["Se", "8l", 0, 0.2899, 0.3814]], "relaxed_in": "r²SCAN+rVV10", "before_relaxation": {"source": "a calculated one from the Alexandria database", "space_group": "Immm", "cell": {"a": 5.475, "b": 5.745, "c": 18.058}, "sites": [["Rb", "2a", 0, 0, 0], ["Rb", "4j", 0.5, 0, 0.3028], ["Ag", "2c", 0.5, 0.5, 0], ["Se", "8l", 0, 0.2705, 0.3821]]}}, "notes_on_the_results": {"notes": ["The relaxed crystal is itself among the listed phases, one from Alexandria.", "No lower state came from starting with parallel spins. The first, coarse run had moments, which died in the relaxation."], "on_the_method": {"known_error": "On compounds with a large volume per atom in our tests, it missed measured formation enthalpies by 0.06 eV per atom and volumes by 1.7% on average. Its competing phases and elements may have used any of our builds. Put on one zero, their energies agreed within 0.13 meV per atom in nine of ten, but about one magnetic run in fifty ended in another state."}}, "run_times": {"relaxation_and_ground_state": ["The learned potential PET-MAD, first guess at the structure, which DFT may not use (8 atoms): 20 s on 4 vCPUs (Intel Xeon).", "r²SCAN+rVV10 single point, 4 runs (8 atoms): from 19 s (144 k-points, light settings) to 43 s (144 k-points, spin-polarised, light settings) on 4 vCPUs (Intel Xeon), summing to 2.0 min.", "r²SCAN+rVV10 single point (8 atoms, 392 k-points): 14 s on 16 vCPUs (Intel Xeon).", "r²SCAN+rVV10 relaxation, 3 runs (8 atoms): from 22 s (147 k-points, spin-polarised, 6 steps) to 38 s (392 k-points, 5 steps) on 16 vCPUs (Intel Xeon), summing to 93 s.", "r²SCAN+rVV10 single point with band energies (8 atoms, 200 k-points, bands at 157 k-points): 14 s on 16 vCPUs (Intel Xeon).", "Together these used 42 vCPU-minutes."]}}